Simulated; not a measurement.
{"formula": "CsAgO", "space_group": "I4/mmm", "property": "point defect", "of": {"defect": "interstitial Cs"}, "method": {"name": "HSE06 supercell at one k-point, with the atoms held where r²SCAN+rVV10 left them after a search in PBEsol, and corrected for its size", "program": "VASP 6.6.1, with our DFT code for the band gap and the permittivities, and pydefect 0.10.1 for the correction"}, "notes": ["Charges from +1 to −1 were calculated, in a supercell of 48 atoms whose images lie 11.8 Å apart. There, at one mean-value k-point, away from Γ, VASP relaxed four defect structures with PBEsol, and then, with r²SCAN+rVV10, the best at each charge that the defect held. A relaxation stops, often at its first step in the second functional, once it is predicted to gain under 4 meV more in the first or 8 meV in the second, and that gain is counted. One that runs out of steps may have up to 50 meV left. The size correction (after Kumagai and Oba) uses a static permittivity of 6.4 to 7.0 by axis.", "Only its likeliest places were calculated, so a lower one may have been missed. Only the nearest neighbours are listed, so longer bonds may be left out.", "The remaining notes are on the crystal's structure and ground state.", "A measured crystal that otherwise matches it is reported with a distortion to a lower symmetry, which the calculated one lacks.", "r²SCAN+rVV10 puts Cu's and Ag's filled d levels too high, so such a compound's gap is typically 0.8 to 1.5 eV too narrow, and can close."], "caution": "Some of these results are doubtful; see the notes after them.", "structure": {"cell": {"a": 10.131, "c": 6.129}, "sites": [["Cs", "8i", 0.3036, 0, 0], ["Ag", "8h", 0.3572, 0.3572, 0], ["O", "8j", 0.2144, 0.5, 0]], "relaxed_in": "r²SCAN+rVV10", "starting_structure": "a measured one from the Crystallography Open Database"}, "values": {"host_band_gap_eV": 2.75, "stable_charges": [1, 0], "transition_levels": [{"charges": "+1/0", "above_valence_band_eV": 2.62, "below_conduction_band_eV": 0.12, "kind": "shallow donor"}]}, "ground_state": {"method": "r²SCAN+rVV10", "program": "our DFT code", "energy_above_hull_meV_per_atom": 0, "magnetic_order": "none"}, "notes_on_the_results": {"notes": ["VASP then ran HSE06 on two of the defect's structures and on the perfect cell, with the atoms held. Those are the states that were stable in r²SCAN or might become so, and the hybrid hasn't tested any other charge. The valence-band top is the perfect cell's highest level, moved by r²SCAN's step from its k-point to the true top, and the gap of 2.7 eV is HSE06's by our DFT code.", "As the Fermi level rises through the gap, the defect's charge goes from +1 to 0. (+1/0) is shallow: no deeper state of its electron was found, and a hydrogen-like model with a calculated band mass of 0.4 free-electron masses binds it by roughly 0.12 eV. No negative state was found to be stable in the gap.", "Counting from the valence-band top, the study from r²SCAN+rVV10's energies, in the same gap, has (+1/0) shallow, about 0.12 eV from the conduction-band bottom by a hydrogen-like model.", "At a charge of +1, it has 4 Cs at 3.45 Å, 8 Ag at 3.65 Å and 8 O at 4.15 to 4.20 Å.", "In HSE06 some of the charge is in a band at a charge of 0, so that state is left out.", "These further numbers aren't settled. A state at a charge of 0 isn't counted, since some of the charge is in a band. If it is counted, then by HSE06's own states, at +1 and 0, (+1/0) lies 0.10 eV below the conduction-band bottom. The energy of so spread an electron depends on the cell. At its one k-point, the perfect crystal's lowest empty level lies 0.19 eV above the conduction-band bottom, and the electron gains up to 0.10 eV by exchange with itself.", "A shallow level's depth isn't the hybrid's own, since the model takes its mass and permittivity from the study in r²SCAN. HSE06 often makes so wide a gap too narrow, by a few tenths of an eV or, in the widest, by over 2 eV, so levels may lie further from one edge or both than is given, and one just inside the true gap may be missed.", "The remaining notes are on the crystal's structure and ground state.", "The crystal's relaxation began in space group I4/m with 12 atoms in the primitive cell, and ended within 0.03 Å of the higher symmetry of space group I4/mmm.", "Learned potentials relaxed some other structures of this formula and put them higher, and DFT didn't calculate them, so one may still be lower."], "on_the_method": {"known_error": "This sort of defect wasn't checked systematically, but donors' levels deeper than 0.1 eV were 0.3 eV from measured ones on average, and anion vacancies' 0.5 eV."}}, "run_times": {"this_property": ["Our DFT code, r²SCAN single point, 2 runs (12 atoms): 8 s (32 k-points) and 17 s (160 k-points) on 4 vCPUs (AMD EPYC).", "Our DFT code, r²SCAN single point with band energies, 2 runs (12 atoms, 32 k-points): 7 s (bands at 3 k-points) and 16 s (bands at 34 k-points) on 4 vCPUs (AMD EPYC).", "Our DFT code, HSE06 single point (12 atoms, 45 k-points): 41 s on 16 vCPUs (AMD EPYC).", "Our DFT code, r²SCAN single point with band energies (12 atoms, 81 k-points, bands at 4 k-points): 13 s on 4 vCPUs (AMD EPYC).", "Our DFT code, r²SCAN DFPT Γ-point phonons, permittivity and Born charges with their ground state (12 atoms, 45 k-points, further k-points of its own for the field's response): 34 s on 16 vCPUs (AMD EPYC).", "pydefect, finite-size charge corrections, 5 runs: 2 s each on 4 vCPUs, summing to 10 s.", "Its runs, timed or not, include those on the perfect crystal, and the semilocal search for the defect's structures."]}}